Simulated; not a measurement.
{"formula": "FeRuO4", "space_group": "P2_1/c", "property": "surface energy and band edges", "of": {"face": "(1 1 -1)", "terminations": ["0.75 O (out of O), with FeRuO2 at 1.27 Å beneath it as cut", "0.25 O (out of O), with O at 0.67 Å beneath it as cut"]}, "method": {"name": "r²SCAN on a slab, with HSE06 for the band edges that are marked so", "program": "dft", "known_error": "Magnets with a gap are untested, and on ten faces of other crystals ionisation energies were on average 0.8 eV too low in r²SCAN and 0.4 eV off in HSE06, and up to 1.7 and 1.1 too low."}, "notes": ["The slab was started in the crystal's magnetic order, and no other was tried at the face.", "The band edges given are the crystal's own.", "The surface stress is rough: in our test on one face of a metal, it went from 0.8 to 1.9 N/m with the mesh and the thickness.", "The moments are sizes, for each element's outermost atoms, however deep those lie. Each is within a sphere whose radius is about 0.4 of its atom's shortest bond, so a change in that bond at the face changes the value by that alone.", "The cut shares one plane's atoms unevenly between the two sides, and a face that ends in a whole plane can have very different values.", "The cut breaks 6.5 Fe–O (1.91 to 2.00 Å) and 5.2 Ru–O (1.93 to 1.98 Å) bonds per nm², for the two new faces together.", "The slab's two sides differ, so its energy and stress are their means, and any pair of numbers is in the order of the terminations.", "The slab's atoms weren't shaken in DFT, so any distortion that orders the orbitals at the face may have been missed. In our tests with a U on six faces whose ions have a choice of orbitals, shaking lowered two surface energies, by 12 and 23%.", "The slab is bare and stoichiometric. A learned potential (PET-OMat) chose its cut and starting positions, from which r²SCAN relaxed it, with its middle held. A reconstruction may have been missed.", "The remaining notes are on the crystal's structure and ground state.", "r²SCAN can choose the wrong magnetic order, or give one to a crystal that really has none."], "caution": "Some of these results are doubtful; see the notes after them.", "structure": {"cell": {"a": 5.459, "b": 4.518, "c": 5.473, "beta": 113.12}, "sites": [["Fe", "2a", 0, 0, 0], ["Ru", "2d", 0.5, 0, 0.5], ["O", "4e", 0.1606, 0.1985, 0.3542], ["O", "4e", 0.348, 0.7096, 0.6601]], "relaxed_in": "r²SCAN", "starting_structure": "a calculated one from the Alexandria database", "slab": {"atoms": 144, "thickness_A": 19.3, "surface_cell": {"a": 7.09, "b": 11.1, "gamma": 79.7}}}, "values": {"mean_surface_energy_J_per_m2": 1.07, "ionisation_energy_eV": [6.15, 6.84], "electron_affinity_eV": [5.82, 6.51], "ionisation_energy_hse06_eV": [7.45, 7.79], "electron_affinity_hse06_eV": [5.83, 6.17], "work_function_eV": [5.94, 6.62], "mean_tensile_surface_stress_averaged_over_directions_N_per_m": 1.9, "outer_atoms_move_out_from_slab_middle_A": [{"O": {"least": -0.02, "greatest": 0.12}}, {"O": 0.2}], "moment_within_spheres_of_topmost_atoms_μB": [{"Fe": {"least": 3.01, "greatest": 3.57}, "Ru": 1.1}, {"Fe": 3.59, "Ru": {"least": 0.01, "greatest": 1.15}}], "their_moment_within_spheres_in_the_crystal_μB": [{"Fe": 3.61, "Ru": 1.23}, {"Fe": 3.61, "Ru": 1.23}]}, "ground_state": {"method": "r²SCAN", "program": "dft", "energy_above_hull_meV_per_atom": 0, "magnetic_order": "antiferromagnetic"}, "notes_on_the_results": {"notes": ["The slab has no gap. That may be because its faces have states of their own or charge passes between them, but also because its d or f electrons have filled other orbitals than in the crystal, so all its values are doubtful.", "HSE06 was run on a mesh that is coarse for a slab with no gap, so its band edges are less sure.", "In r²SCAN+U (U = 2.5 eV on Fe) the crystal has a gap of 0.40 eV. Here it's relaxed and cut without the U, which our slabs keep only for closed shells, or for magnets with a clear gap. The slab's d or f electrons may still have settled in other orbitals than the crystal's, which isn't checked directly.", "Another cut of this face gives 1.01 J/m², as the mean of its two sides.", "The remaining notes are on the crystal's structure and ground state.", "In its magnetic order, a distortion shifts atoms by up to 0.05 Å, which is averaged out in the structure that is given.", "Without a U, the gap in r²SCAN of a compound with moments on an open d shell can be several times too narrow.", "The ground state leaves out spin–orbit coupling, which is strong on Ru, and can change or remove the moments, and with them the order and any gap."]}, "run_times": {"this_property": ["The learned potential PET-OMat, first guess at the structure, which DFT may not use (24 atoms): 9 s on 4 vCPUs (Intel Xeon).", "The learned potential PET-OMat, screening and relaxations of candidate slabs, 4 runs: from 86 s (at most 96 atoms, 1 face) to 5.2 min (at most 96 atoms, 10 faces) on 16 vCPUs (Intel Xeon), summing to 12 min.", "r²SCAN single point, 22 runs (spin-polarised): from 30 s (24 atoms, 168 k-points) to 15 min (96 atoms, 40 k-points, cell with vacuum) on 16 vCPUs, summing to 80 min.", "r²SCAN single point, 4 runs (144 atoms, 40 k-points, spin-polarised, cell with vacuum): 11 to 29 min each on 32 vCPUs (Intel Xeon), summing to 79 min.", "r²SCAN relaxation in a fixed cell, 12 runs (spin-polarised, cell with vacuum): from 1.7 min (72 atoms, 10 k-points, 7 steps) to 23 min (96 atoms, 24 k-points, 8 steps) on 16 vCPUs, summing to 75 min.", "r²SCAN relaxation in a fixed cell, 2 runs (144 atoms, 24 k-points, spin-polarised, cell with vacuum): 22 min (7 steps) and 34 min (16 steps) on 32 vCPUs (Intel Xeon).", "HSE06 single point with band energies (24 atoms, 32 k-points, bands at 7 k-points, spin-polarised): 1.9 min on 16 vCPUs (Intel Xeon).", "r²SCAN single point with band energies (24 atoms, 32 k-points, bands at 1 k-point, spin-polarised): 23 s on 4 vCPUs (Intel Xeon).", "r²SCAN single point with band energies, 5 runs (spin-polarised): from 23 s (24 atoms, 105 k-points, bands at 1 k-point) to 15 min (120 atoms, 21 k-points, bands at 18 k-points, cell with vacuum) on 16 vCPUs, summing to 38 min.", "HSE06 single point (96 atoms, 6 k-points, spin-polarised, cell with vacuum): 7.1 min on 32 vCPUs (AMD EPYC).", "HSE06 single point, 5 runs (spin-polarised, cell with vacuum): from 6.0 min (48 atoms, 12 k-points) to 20 min (72 atoms, 8 k-points) on 16 vCPUs, summing to 61 min.", "Together these used 148 vCPU-hours.", "These runs were for 6 cuts of its faces together."]}}